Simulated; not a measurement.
{"formula": "Na6VF8", "space_group": "Fm-3m", "property": "relaxed structure and formation energy", "method": {"name": "r²SCAN+U (U = 1 eV on V)", "program": "dft", "known_error": "On oxides and halides with a U in our tests, it missed measured formation enthalpies by 0.03 eV per atom and volumes by 1% on average. Its competing phases and elements may have used any of our builds. Put on one zero, their energies agreed within 0.13 meV per atom in nine of ten, but about one magnetic run in fifty ended in another state."}, "notes": ["A learned potential took the relaxation's first steps, and DFT finished it. No distortion of lower symmetry was looked for, except any that an order of spins or orbitals brings, so the crystal may be unstable against one.", "The hull is built from a list of measured and predicted phases of these elements, in the same method. Most of those were relaxed by a learned potential and then loosely by DFT, which in a few left the potential's cell as it was.", "The energies of the metals with a U, and of O₂, F₂ and Cl₂, each have a shift that is fitted to measured formation enthalpies.", "In our tests on fluorides of Cr and Co, the method favoured the metal's higher valence by about 0.2 eV per metal atom, which bears on the energy above the hull.", "A label such as F1 counts that element's sites, in the structure's order.", "The formation energy is relative to bcc Na, V's fitted energy and F₂'s fitted energy.", "Our list of phases has no other structure of this formula, so none was compared.", "In our tests on five chlorides and bromides, the gap in r²SCAN with a U was up to 1.5 eV too narrow. We have tested no fluoride, whose gap may be several eV too narrow.", "r²SCAN+U can choose the wrong magnetic order, or give one to a crystal that really has none."], "caution": "Some of these results are doubtful; see the notes after them.", "values": {"formation_energy_eV_per_atom": -2.972, "energy_above_hull_meV_per_atom": 6, "band_gap_eV": 2.18, "gap_is_direct": false, "least_direct_gap_eV": 2.23, "density_g_per_cm3": 2.91, "volume_Å3_per_atom": 12.98, "magnetic_order": "ferromagnetic", "kind_of_order_is_decided_in_this_method": false, "net_moment_μB_per_formula_unit": 3.0, "dimensions_of_bonding": 3, "is_polar": false, "nearest_neighbours_Å": {"V–F": 2.08, "Na–F": 2.3}, "neighbours": {"Na": "6 F (2 at 2.30 and 4 at 2.31 Å) [NaF₆ octahedron, angles 79 to 101°]", "V": "6 F at 2.08 Å [VF₆ octahedron]", "F1": "6 Na at 2.30 Å", "F2": "1 V at 2.08 Å and 4 Na at 2.31 Å"}, "shortest_distances_of_other_pairs_Å": {"Na–Na": 3.25, "Na–V": 3.25}, "lowest_mixture_of_other_formulas": [{"formula": "NaF", "space_group": "Fm-3m", "share_of_atoms": 0.533, "formation_energy_eV_per_atom": -2.962, "structure_is_from": "the Materials Project"}, {"formula": "Na2VF4", "space_group": "Pbam", "share_of_atoms": 0.467, "formation_energy_eV_per_atom": -2.997, "structure_is_by_analogy": true}], "energy_above_that_mixture_meV_per_atom": 6}, "structure": {"cell": {"a": 9.2}, "sites": [["Na", "24d", 0, 0.25, 0.25], ["V", "4a", 0, 0, 0], ["F", "8c", 0.25, 0.25, 0.25], ["F", "24e", 0.226, 0, 0]], "relaxed_in": "r²SCAN+U (U = 1 eV on V)", "before_relaxation": {"source": "a calculated one from the Alexandria database", "space_group": "Fm-3m", "cell": {"a": 9.39}, "sites": [["Na", "24d", 0, 0.25, 0.25], ["V", "4a", 0, 0, 0], ["F", "8c", 0.25, 0.25, 0.25], ["F", "24e", 0.2255, 0, 0]]}}, "notes_on_the_results": {"notes": ["The lowest orders that were compared lie within 1 meV per magnetic atom of each other, so in this method the crystal would order only below about 10 K, if at all, unless other pairs of spins couple more strongly.", "Through its 6 F, Na shares edges with 8 Na and 2 V, and corners with 6 Na (Na–F–Na 169 to 180°). Through its 6 F, V shares edges with 12 Na.", "The relaxed crystal is itself among the listed phases, one from Alexandria.", "The magnetic order is undecided, since the lowest states are too close to rank with confidence.", "The gap depends on the order: in r²SCAN+U and on the same k-points, another state, with opposed spins and no net moment, has a gap that is 0.09 eV wider.", "Occupations of the d shells' natural orbitals, out of 1 for each spin, with U = 1 eV on V: V, majority 1.00 × 3, 0.12 × 2 and minority 0.10 × 2, 0.04 × 3.", "The band gap is indirect, from W to Γ. Both edges of the gap belong to the majority spin. The least direct gap within one spin lies at Γ."]}, "run_times": {"relaxation_and_ground_state": ["The learned potential PET-OMat, first guess at the structure, which DFT may not use (15 atoms): 9 s on 4 vCPUs (Intel Xeon).", "r²SCAN+U single point, 6 runs (spin-polarised): from 9 s (15 atoms, 3×3×3 k-mesh, light settings) to 25 s (30 atoms, 32 k-points, light settings) on 4 vCPUs (Intel Xeon), summing to 1.7 min.", "r²SCAN+U single point (30 atoms, 108 k-points, spin-polarised): 9 s on 16 vCPUs (AMD EPYC).", "r²SCAN+U relaxation (15 atoms, 4×4×4 k-mesh, spin-polarised, 6 steps): 23 s on 4 vCPUs (Intel Xeon).", "r²SCAN+U single point (15 atoms, 3×3×3 k-mesh, light settings): 14 s on 4 vCPUs (Intel Xeon).", "r²SCAN+U single point with band energies (15 atoms, 6×6×6 k-mesh, bands at 33 k-points, spin-polarised): 12 s on 16 vCPUs (Intel Xeon).", "r²SCAN+U single point with band energies (15 atoms, 6×6×6 k-mesh, bands at 9 k-points, spin-polarised): 21 s on 4 vCPUs (Intel Xeon).", "Together these used 17 vCPU-minutes."]}}